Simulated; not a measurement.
{"formula": "ZnIn2Cl2F2", "space_group": "C2/m", "property": "Bader charges", "method": {"name": "r²SCAN+rVV10, with Bader's analysis of the density", "program": "our DFT code", "known_error": "In our tests on over 100 crystals, our DFT code's and VASP's mean charges of an element differed by 0.01 e in the median, and by about 0.3 e at most, in perchlorates, where our DFT code's match a calculation with all the electrons."}, "notes": ["A Bader charge is not an oxidation state: in a salt it's usually smaller, and in an alloy it also counts how the atoms share the space.", "Our own script averages the atoms' charges, and gives any maximum of the density on a bond between two like atoms of a non-metal or metalloid to those atoms.", "The remaining notes are on the crystal's structure and ground state.", "The gap of a halide in r²SCAN+rVV10 is typically 25 to 35% too narrow, by our tests."], "values": {"mean_charges_e": {"Zn": 1.32, "In": 0.85, "Cl": -0.69, "F": -0.82}, "mean_basin_volumes_Å3": {"Zn": 9.5, "In": 27.5, "Cl": 27.9, "F": 13.0}}, "structure": {"cell": {"a": 12.407, "b": 3.509, "c": 8.064, "beta": 123.48}, "sites": [["Zn", "2a", 0, 0, 0], ["In", "4i", 0.1684, 0, 0.7285], ["Cl", "4i", 0.4268, 0, 0.7495], ["F", "4i", 0.1779, 0, 0.0408]], "relaxed_in": "r²SCAN+rVV10", "starting_structure": "a calculated one from the Alexandria database"}, "ground_state": {"method": "r²SCAN+rVV10", "program": "our DFT code", "energy_above_hull_meV_per_atom": 16, "magnetic_order": "none"}, "run_times": {"this_property": ["Our DFT code, r²SCAN+rVV10 single point with Bader charges (7 atoms, 288 k-points): 34 s on 4 vCPUs (Intel Xeon)."]}}